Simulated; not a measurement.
{"formula": "Co2FeGa", "space_group": "Fm-3m", "property": "relaxed structure and ground state", "method": {"name": "optB86b-vdW", "program": "VASP 6.6.1", "in_general": "The crystal is relaxed with density functional theory in VASP, a plane-wave PAW code, using optB86b-vdW, a nonlocal van der Waals functional, with spin. DFT starts from a learned potential's guess (PET-MAD or PET-OMat) where that lies near the starting structure, and from the starting structure too where the guess goes far. A few collinear magnetic orders are tried wherever a moment survives, and the relaxation keeps the starting symmetry unless such an order lowers it. All this is at 0 K, for perfectly ordered crystals, without zero-point energy, spin–orbit coupling or a Hubbard U. VASP gives the energies, forces and stresses, and our own optimiser moves the atoms and the cell, with the stress corrected for the finite cutoff.", "caveats": ["This functional's exchange is a GGA's, which makes a magnetic insulator's gap far too narrow, or closes it. In our test rev-vdW-DF2 gave NiCl₂ 1.0 eV, where HSE06 gave 4.2."]}, "notes": ["This functional's exchange is a GGA's, which makes a magnetic insulator's gap far too narrow, or closes it. In our test rev-vdW-DF2 gave NiCl₂ 1.0 eV, where HSE06 gave 4.2."], "values": {"volume_Å3_per_atom": 11.43, "density_g_per_cm3": 8.84, "band_gap_eV": 0.0, "magnetic_order": "ferromagnetic", "net_spin_moment_μB_per_formula_unit": 5.02, "largest_atomic_spin_moment_μB": 2.76}, "structure": {"cell": {"a": 5.676}, "sites": [["Co", "8c", 0.25, 0.25, 0.25], ["Fe", "4a", 0, 0, 0], ["Ga", "4b", 0.5, 0.5, 0.5]], "relaxed_in": "optB86b-vdW", "starting_structure": "a measured one from the Crystallography Open Database", "before_relaxation": {"space_group": "Fm-3m", "cell": {"a": 5.737}, "sites": [["Co", "8c", 0.25, 0.25, 0.25], ["Fe", "4a", 0, 0, 0], ["Ga", "4b", 0.5, 0.5, 0.5]]}}, "measured": ["Measured at an unlisted temperature: a = 5.737 Å (Buschow et al., Journal of Magnetism and Magnetic Materials 38, 1, 1983; COD 1524168). The relaxed volume is 3.2% smaller."], "notes_on_the_results": {"notes": ["Relaxed Co₂FeGa: space group Fm-3m, 4 atoms in the primitive cell, 11.43 Å³ per atom, 8.84 g/cm³", "Neighbours: Co has 4 Fe at 2.46 Å, 4 Ga at 2.46 Å and 6 Co at 2.84 Å. Fe has 8 Co at 2.46 Å and 6 Ga at 2.84 Å. Ga has 8 Co at 2.46 Å and 6 Fe at 2.84 Å.", "Elemental Fe couldn't be calculated in optB86b-vdW, so there is no formation energy.", "Magnetism: ferromagnetic, with a net moment of 5.02 μB per formula unit (μ₀M = 1.278 T). The moments within atomic spheres, whose radii are about 0.4 of each atom's shortest bond and so grow with it, are Co 1.21, Fe 2.76, Ga −0.04 μB.", "This is the lowest state found from nine collinear starts. On the structure relaxed from parallel spins, rougher runs with fewer k-points give the states these energies in meV per Co or Fe atom, by the share of pairs that are opposed: parallel, 0; 1/4 of Co–Fe at 2.46 Å, 1/3 of Co–Co at 2.84 Å and half of Fe–Fe at 4.01 Å (0.9 μB on Co), +116; 1/4 of Co–Fe at 2.46 Å, half of Co–Co at 2.84 Å and half of Fe–Fe at 4.01 Å (0.9 μB on Co), +137. With each relaxed and with the full k-points, the best other state of short period lies 134 meV per Co or Fe atom higher. An order that turns over less often, as with two layers up and two down, or unevenly, as with one spin in four, lies closer to parallel spins, at +116 meV per Co or Fe atom in the rougher runs, but isn't counted as the best other state. The list leaves out further states, from +158 up.", "Band gap (optB86b-vdW): none, so it is a metal. Its electrons could fill whole bands, but these overlap the next by at least 1.55 eV. The density of states at the Fermi level, averaged over about 0.1 eV, is 0.25 per eV per atom. Its spin polarisation is 67%, in favour of the majority spin."]}, "run_times": {"this_calculation": ["VASP, optB86b-vdW single point, 11 runs: from 20 s (4 atoms, 5×5×5 k-mesh, spin-polarised, light settings) to 3.6 min (8 atoms, 500 k-points, spin-polarised) on 16 vCPUs, summing to 19 min.", "VASP, optB86b-vdW single point (16 atoms, 128 k-points, spin-polarised, light settings): 5.9 min on 32 vCPUs (AMD EPYC).", "The learned potential PET-OMat, finite-difference Hessian to precondition DFT's relaxation, 4 runs: from 11 s (8 atoms) to 13 s (4 atoms) on 4 vCPUs (AMD EPYC), summing to 48 s.", "VASP, optB86b-vdW relaxation, 4 runs (spin-polarised): from 83 s (4 atoms, 432 k-points, 3 steps) to 6.6 min (8 atoms, 256 k-points, 4 steps) on 16 vCPUs, summing to 17 min.", "VASP, optB86b-vdW single point with band energies (4 atoms, 13×13×13 k-mesh, bands at 96 k-points, spin-polarised): 74 s on 16 vCPUs (Intel Xeon).", "Together these used 13 vCPU-hours."]}}